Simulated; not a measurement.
{"material": "Ga(010) on Sc₂O₃(110) (bixbyite structure)", "family": "metal films on oxides and halides", "design": {"metal": "Ga(010)", "substrate": "Sc2O3(110)"}, "interface": "Ga(010) on Sc₂O₃(110) (bixbyite structure)", "metal_structure": "α-gallium", "model": "A clean film on a clean face, at 0 K. It is strained to a common cell with at least six of its atoms to a layer, and never to a smaller one or a multiple of that, even where the two lattices match, so it usually meets the face at many different sites. The work of adhesion is the work to part them, or twice the metal's surface energy if that is less. The contact angle follows from it by the Young–Dupré equation.", "method": "r²SCAN+rVV10 with PAW at 450 eV, in the DFT code. The learned potential PET-MAD searched for the face's reconstruction and the film's placing, and DFT relaxed the lowest that it found, with the ceramic's lower half held and the film's outer layers rigid. There is no dipole correction. Each material's crystal and surface energy, and an insulator's band edges, were calculated once beforehand, and aren't among this design's timed runs.", "check_against_measurements": {"summary": "The work of adhesion was compared with published wetting, mostly read at second hand (Harding 1970, Ogino 1973, Li 1992, Gladkikh 2015, and others). Nearly all is of liquid drops, whose works were divided by 0.78, the median ratio of the liquids' measured tensions to the calculated surface energies. On 46 pairs, changes were 0.73 J/m² off, against 0.84 for predicting none, but changes of substrate alone were no better than predicting none, and Fe, Co and Ni on silica came out about 1 J/m² too low. So the least change is supported only for a change of metal. A single contact angle, fitted to all pairs, does better, at 0.60. Pairs that reacted in the laboratory were left out, though some are allowed here, such as Ti on MgO. The angle was not scored, and the height and the barrier are unchecked. Three pairs that were found later, on Y₂O₃ and BaTiO₃, were missed by 0.4 to 0.6 J/m², and leave those figures nearly as they are. Only 16 of the listed crystals were compared, so the rest are unchecked, as are films of Sb, Bi and compounds.", "properties": {"work of adhesion": {"bar": "missed, with an error in a change of 0.73 J/m² where at most 0.45 was allowed, and 73% of signs right where 80% were needed", "least_change_taken_as_resolved": "0.8 J/m²"}}, "failed": {"a work of adhesion's change between two substrates": "an error in a change of 0.68 J/m², against a bar of 0.45 and 0.60 for predicting no change"}}, "warnings": ["To fit the cell, the film is strained by over 7% in one direction, far more than a thick film would hold. The work to part is that strained film's, while the metal's surface energy, which sets the contact angle and caps the work of adhesion, is the unstrained one."], "caution": "Some of these results are doubtful; see the notes after them.", "work_of_adhesion_J_per_m2": 0.87, "work_to_part_J_per_m2": 0.87, "work_to_part_before_sides_relax_J_per_m2": 1.4, "work_to_part_by_PET_MAD_J_per_m2": 0.72, "given_back_as_sides_relax_J_per_m2": {"film": 0.22, "ceramic": 0.31}, "contact_angle_degrees": 110, "metal_surface_energy_J_per_m2": 1.32, "ceramic_surface_energy_mean_of_both_faces_J_per_m2": 1.65, "first_layer_above_highest_ceramic_atom_angstrom": 1.95, "first_layer_to_nearest_ceramic_atom": {"Ga–Sc": {"least_angstrom": 2.87, "mean_angstrom": 3.12, "film_atoms": 14, "film_atoms_near_the_least": 9, "near_means_within_angstrom": 0.35}, "Ga–O": {"least_angstrom": 1.91, "mean_angstrom": 2.81, "film_atoms": 14, "film_atoms_near_the_least": 5, "near_means_within_angstrom": 0.35}}, "in_the_top_angstrom_of_a_cell_of_the_bare_face": "6 O and 4 Sc", "area_angstrom2": 136.2, "film_principal_strains": [0.0557, -0.0801], "angle_as_laid_between_film_shortest_in_plane_bond_and_face_shortest_repeat_degrees": 20.7, "k_mesh": [3, 2, 1], "electron_barrier_with_HSE06_edges_eV": 2.15, "ceramic_HSE06_gap_on_its_mesh_eV": 5.7, "barrier_range_over_the_middle_atoms_eV": 0.33, "barrier_definition": "The bulk's HSE06 conduction edge, lined up on the electrostatic potential at the slab's middle atoms, less the slab's r²SCAN+rVV10 Fermi level. The range is the span of those atoms' line-ups. That span is between single sites of a thin, relaxed slab, and isn't the mean's error. In 173 test designs the innermost atoms alone moved the mean by at most about 0.25 eV.", "bulk_HSE06_and_r2SCAN_edges_seconds_on_16_CPUs": 738, "crystals": ["Ga is indexed in Cmce, with a = 4.461 Å, b = 7.564 Å, c = 4.491 Å, as DFT relaxed it."], "structure_relaxed_by_PET_MAD": {"cell_angstrom": [[5.666, 8.012, 0.0], [-11.331, 8.012, 0.0], [0.0, 0.0, 35.054]], "elements": ["Sc", "Sc", "O", "O", "O", "O", "O", "O", "Sc", "Sc", "Sc", "Sc", "O", "O", "O", "O", "O", "O", "Sc", "Sc", "O", "O", "Sc", "Sc", "O", "O", "O", "O", "Sc", "Sc", "Sc", "Sc", "O", "O", "O", "O", "Sc", "Sc", "O", "O", "Sc", "Sc", "O", "O", "O", "O", "O", "O", "Sc", "Sc", "Sc", "Sc", "O", "O", "O", "O", "O", "O", "Sc", "Sc", "O", "O", "Sc", "Sc", "O", "O", "O", "O", "Sc", "Sc", "Sc", "Sc", "O", "O", "O", "O", "Sc", "Sc", "O", "O", "Sc", "Sc", "O", "O", "O", "O", "O", "O", "Sc", "Sc", "Sc", "Sc", "O", "O", "O", "O", "O", "O", "Sc", "Sc", "O", "O", "Sc", "Sc", "O", "O", "O", "O", "Sc", "Sc", "Sc", "Sc", "O", "O", "O", "O", "Sc", "Sc", "O", "O", "Sc", "Sc", "O", "O", "O", "O", "O", "O", "Sc", "Sc", "Sc", "Sc", "O", "O", "O", "O", "O", "O", "Sc", "Sc", "O", "O", "Sc", "Sc", "O", "O", "O", "O", "Sc", "Sc", "Sc", "Sc", "O", "O", "O", "O", "Sc", "Sc", "O", "O", "Ga", "Ga", "Ga", "Ga", "Ga", "Ga", "Ga", "Ga", "Ga", "Ga", "Ga", "Ga", "Ga", "Ga", "Ga", "Ga", "Ga", "Ga", "Ga", "Ga", "Ga", "Ga", "Ga", "Ga", "Ga", "Ga", "Ga", "Ga", "Ga", "Ga", "Ga", "Ga", "Ga", "Ga", "Ga", "Ga", "Ga", "Ga", "Ga", "Ga", "Ga", "Ga", "Ga", "Ga", "Ga", "Ga", "Ga", "Ga", "Ga", "Ga", "Ga", "Ga", "Ga", "Ga", "Ga", "Ga", "Ga", "Ga", "Ga", "Ga", "Ga", "Ga", "Ga", "Ga", "Ga", "Ga", "Ga", "Ga", "Ga", "Ga", "Ga", "Ga", "Ga", "Ga", "Ga", "Ga", "Ga", "Ga", "Ga", "Ga", "Ga", "Ga", "Ga", "Ga"], "positions_angstrom": [[1.056, 5.086, 5.617], [-1.777, 13.098, 5.617], [-5.975, 9.213, 5.5], [2.523, 9.213, 5.5], [-6.553, 14.744, 5.508], [-3.72, 6.732, 5.508], [0.433, 7.026, 5.58], [-8.065, 7.026, 5.58], [-7.3, 10.674, 5.794], [1.199, 10.674, 5.794], [-1.653, 6.725, 5.796], [-4.486, 14.737, 5.796], [-10.475, 8.684, 5.874], [-1.977, 8.684, 5.874], [-0.839, 4.728, 5.83], [-3.671, 12.741, 5.83], [2.112, 3.327, 5.669], [-0.72, 11.339, 5.669], [-4.054, 8.734, 5.96], [4.444, 8.734, 5.96], [-6.486, 11.991, 7.0], [-3.653, 3.979, 7.0], [1.596, 7.855, 7.01], [-6.903, 7.855, 7.01], [2.138, 5.746, 7.156], [-6.36, 5.746, 7.156], [-0.69, 2.316, 7.304], [-3.523, 10.328, 7.304], [-7.094, 13.99, 7.326], [-4.261, 5.977, 7.326], [1.361, 2.012, 7.245], [-1.472, 10.024, 7.245], [-7.857, 9.677, 7.42], [0.641, 9.677, 7.42], [-2.196, 6.198, 7.683], [-5.028, 14.211, 7.683], [-4.458, 12.124, 7.621], [-1.625, 4.112, 7.621], [3.655, 7.965, 7.674], [-4.843, 7.965, 7.674], [-7.31, 11.16, 8.888], [1.189, 11.16, 8.888], [-10.514, 8.743, 8.933], [-2.015, 8.743, 8.933], [0.821, 7.304, 8.915], [-7.677, 7.304, 8.915], [1.894, 3.238, 8.996], [-0.939, 11.25, 8.996], [1.614, 5.288, 9.134], [-6.884, 5.288, 9.134], [-4.035, 9.291, 9.107], [-1.202, 1.279, 9.107], [-0.41, 4.862, 9.195], [-3.242, 12.874, 9.195], [-7.555, 13.186, 9.267], [-4.722, 5.174, 9.267], [-5.269, 11.015, 9.269], [-2.437, 3.002, 9.269], [-1.206, 6.878, 9.362], [-9.705, 6.878, 9.362], [-4.995, 8.108, 10.507], [3.503, 8.108, 10.507], [-9.721, 9.876, 10.559], [-1.223, 9.876, 10.559], [-7.57, 10.054, 10.587], [0.928, 10.054, 10.587], [-5.253, 13.876, 10.77], [-2.42, 5.863, 10.77], [-7.082, 8.01, 10.808], [1.416, 8.01, 10.808], [-1.422, 4.009, 10.836], [-4.255, 12.021, 10.836], [-0.412, 2.149, 10.91], [-3.245, 10.161, 10.91], [1.897, 5.97, 11.083], [-6.601, 5.97, 11.083], [4.046, 6.153, 11.085], [-4.452, 6.153, 11.085], [-0.669, 7.912, 11.157], [-9.168, 7.912, 11.157], [-4.448, 9.161, 12.316], [-1.615, 1.146, 12.302], [-0.41, 4.994, 12.426], [-3.252, 13.002, 12.442], [1.905, 2.812, 12.426], [-0.936, 10.82, 12.434], [-5.245, 11.146, 12.514], [-2.421, 3.135, 12.495], [-1.613, 6.73, 12.554], [-4.449, 14.733, 12.559], [-7.278, 10.73, 12.561], [1.211, 10.731, 12.564], [-7.569, 12.787, 12.684], [-4.738, 4.777, 12.675], [-6.485, 8.737, 12.736], [2.016, 8.733, 12.732], [4.84, 7.284, 12.758], [-3.646, 7.295, 12.739], [1.62, 4.866, 12.824], [-6.883, 4.868, 12.833], [-9.288, 7.99, 14.0], [-0.802, 8.02, 14.015], [-1.218, 3.871, 14.045], [-4.038, 11.879, 14.081], [-3.529, 9.786, 14.119], [-0.658, 1.783, 14.051], [2.162, 6.325, 14.277], [-6.33, 6.334, 14.277], [-9.903, 10.006, 14.274], [-1.411, 10.034, 14.305], [4.239, 6.008, 14.303], [-4.244, 6.018, 14.277], [-5.022, 13.666, 14.387], [-2.165, 5.683, 14.368], [-7.81, 10.257, 14.587], [0.685, 10.245, 14.575], [-7.282, 8.149, 14.532], [1.215, 8.155, 14.519], [0.828, 4.012, 14.659], [-2.002, 12.022, 14.646], [-1.633, 7.143, 15.793], [-4.47, 15.107, 15.808], [-7.702, 12.772, 16.017], [-4.801, 4.732, 15.921], [-4.817, 11.266, 16.021], [-2.02, 3.269, 15.898], [4.708, 7.229, 15.97], [-3.749, 7.266, 15.919], [-4.025, 9.29, 16.078], [-1.22, 1.249, 15.985], [1.603, 5.264, 16.098], [-6.855, 5.291, 16.125], [-6.085, 8.892, 16.186], [2.408, 8.867, 16.174], [-10.38, 9.174, 16.169], [-1.935, 9.23, 16.248], [0.431, 7.002, 16.247], [-8.095, 7.002, 16.254], [-6.881, 10.87, 16.33], [1.601, 10.863, 16.335], [0.712, 4.039, 17.458], [-2.192, 12.065, 17.419], [-6.859, 13.864, 17.567], [-4.006, 5.848, 17.452], [-1.902, 5.959, 17.4], [-4.825, 13.928, 17.425], [-8.089, 9.886, 17.738], [0.385, 9.872, 17.634], [-1.354, 4.08, 17.664], [-4.224, 12.077, 17.814], [-7.057, 7.934, 17.699], [1.312, 8.063, 17.682], [2.477, 6.354, 18.14], [-5.903, 6.356, 17.756], [-3.631, 9.975, 18.373], [-0.875, 1.89, 17.931], [1.19, 2.187, 17.87], [-1.56, 10.282, 17.951], [-6.371, 11.872, 18.235], [-3.452, 3.962, 18.176], [-3.992, 17.812, 20.726], [-5.018, 13.231, 20.707], [-11.793, 24.601, 20.44], [-7.528, 17.444, 19.491], [-9.194, 14.211, 20.126], [-12.204, 19.918, 20.413], [-7.716, 23.169, 20.193], [-6.297, 19.678, 20.629], [-6.787, 15.237, 20.48], [-1.694, 18.735, 19.473], [-9.171, 19.348, 19.951], [-11.023, 16.159, 20.472], [-14.092, 22.334, 20.104], [-15.077, 17.368, 20.193], [-4.709, 15.499, 22.03], [-5.624, 10.78, 21.86], [-12.138, 22.041, 21.878], [-8.848, 16.422, 21.981], [-4.036, 20.081, 21.92], [-12.986, 17.562, 21.833], [-8.31, 21.001, 21.844], [-6.429, 17.455, 22.002], [-7.321, 12.933, 21.915], [-2.276, 16.242, 22.088], [-10.49, 18.482, 21.957], [-5.822, 22.024, 21.947], [-14.416, 19.827, 21.905], [-9.839, 23.109, 21.97], [-6.395, 18.295, 24.347], [-7.204, 13.716, 24.347], [-2.348, 17.15, 24.347], [-10.441, 19.439, 24.347], [-11.251, 14.861, 24.347], [-14.488, 20.584, 24.347], [-9.632, 24.018, 24.347], [-4.104, 19.233, 24.347], [-4.914, 14.655, 24.347], [-11.388, 26.101, 24.347], [-8.151, 20.378, 24.347], [-8.96, 15.799, 24.347], [-12.198, 21.522, 24.347], [-13.007, 16.944, 24.347], [-6.799, 16.006, 25.772], [-1.943, 19.439, 25.772], [-2.752, 14.861, 25.772], [-10.846, 17.15, 25.772], [-5.99, 20.584, 25.772], [-14.893, 18.295, 25.772], [-10.037, 21.728, 25.772], [-4.509, 16.944, 25.772], [-5.318, 12.365, 25.772], [-11.793, 23.812, 25.772], [-8.556, 18.088, 25.772], [-9.365, 13.51, 25.772], [-12.602, 19.233, 25.772], [-7.746, 22.667, 25.772], [-4.371, 17.722, 28.129], [-5.181, 13.144, 28.129], [-11.656, 24.59, 28.129], [-8.418, 18.867, 28.129], [-9.227, 14.288, 28.129], [-12.465, 20.012, 28.129], [-7.609, 23.446, 28.129], [-6.128, 19.805, 28.129], [-6.937, 15.227, 28.129], [-2.081, 18.661, 28.129], [-10.174, 20.95, 28.129], [-10.984, 16.372, 28.129], [-14.221, 22.095, 28.129], [-15.031, 17.516, 28.129], [-4.776, 15.433, 29.554], [-5.585, 10.855, 29.554], [-12.06, 22.301, 29.554], [-8.823, 16.578, 29.554], [-3.967, 20.012, 29.554], [-12.87, 17.722, 29.554], [-8.013, 21.156, 29.554], [-6.532, 17.516, 29.554], [-7.342, 12.938, 29.554], [-2.485, 16.372, 29.554], [-10.579, 18.661, 29.554], [-5.723, 22.095, 29.554], [-14.626, 19.805, 29.554], [-9.77, 23.239, 29.554]]}, "structure_relaxed_by_DFT": {"cell_angstrom": [[5.666, 8.012, 0.0], [-11.331, 8.012, 0.0], [0.0, 0.0, 35.054]], "elements": ["Sc", "Sc", "O", "O", "O", "O", "O", "O", "Sc", "Sc", "Sc", "Sc", "O", "O", "O", "O", "O", "O", "Sc", "Sc", "O", "O", "Sc", "Sc", "O", "O", "O", "O", "Sc", "Sc", "Sc", "Sc", "O", "O", "O", "O", "Sc", "Sc", "O", "O", "Sc", "Sc", "O", "O", "O", "O", "O", "O", "Sc", "Sc", "Sc", "Sc", "O", "O", "O", "O", "O", "O", "Sc", "Sc", "O", "O", "Sc", "Sc", "O", "O", "O", "O", "Sc", "Sc", "Sc", "Sc", "O", "O", "O", "O", "Sc", "Sc", "O", "O", "Sc", "Sc", "O", "O", "O", "O", "O", "O", "Sc", "Sc", "Sc", "Sc", "O", "O", "O", "O", "O", "O", "Sc", "Sc", "O", "O", "Sc", "Sc", "O", "O", "O", "O", "Sc", "Sc", "Sc", "Sc", "O", "O", "O", "O", "Sc", "Sc", "O", "O", "Sc", "Sc", "O", "O", "O", "O", "O", "O", "Sc", "Sc", "Sc", "Sc", "O", "O", "O", "O", "O", "O", "Sc", "Sc", "O", "O", "Sc", "Sc", "O", "O", "O", "O", "Sc", "Sc", "Sc", "Sc", "O", "O", "O", "O", "Sc", "Sc", "O", "O", "Ga", "Ga", "Ga", "Ga", "Ga", "Ga", "Ga", "Ga", "Ga", "Ga", "Ga", "Ga", "Ga", "Ga", "Ga", "Ga", "Ga", "Ga", "Ga", "Ga", "Ga", "Ga", "Ga", "Ga", "Ga", "Ga", "Ga", "Ga", "Ga", "Ga", "Ga", "Ga", "Ga", "Ga", "Ga", "Ga", "Ga", "Ga", "Ga", "Ga", "Ga", "Ga", "Ga", "Ga", "Ga", "Ga", "Ga", "Ga", "Ga", "Ga", "Ga", "Ga", "Ga", "Ga", "Ga", "Ga", "Ga", "Ga", "Ga", "Ga", "Ga", "Ga", "Ga", "Ga", "Ga", "Ga", "Ga", "Ga", "Ga", "Ga", "Ga", "Ga", "Ga", "Ga", "Ga", "Ga", "Ga", "Ga", "Ga", "Ga", "Ga", "Ga", "Ga", "Ga"], "positions_angstrom": [[1.056, 5.086, 5.617], [-1.777, 13.098, 5.617], [-5.975, 9.213, 5.5], [2.523, 9.213, 5.5], [-6.553, 14.744, 5.508], [-3.72, 6.732, 5.508], [0.433, 7.026, 5.58], [-8.065, 7.026, 5.58], [-7.3, 10.674, 5.794], [1.199, 10.674, 5.794], [-1.653, 6.725, 5.796], [-4.486, 14.737, 5.796], [-10.475, 8.684, 5.874], [-1.977, 8.684, 5.874], [-0.839, 4.728, 5.83], [-3.671, 12.741, 5.83], [2.112, 3.327, 5.669], [-0.72, 11.339, 5.669], [-4.054, 8.734, 5.96], [4.444, 8.734, 5.96], [-6.486, 11.991, 7.0], [-3.653, 3.979, 7.0], [1.596, 7.855, 7.01], [-6.903, 7.855, 7.01], [2.138, 5.746, 7.156], [-6.36, 5.746, 7.156], [-0.69, 2.316, 7.304], [-3.523, 10.328, 7.304], [-7.094, 13.99, 7.326], [-4.261, 5.977, 7.326], [1.361, 2.012, 7.245], [-1.472, 10.024, 7.245], [-7.857, 9.677, 7.42], [0.641, 9.677, 7.42], [-2.196, 6.198, 7.683], [-5.028, 14.211, 7.683], [-4.458, 12.124, 7.621], [-1.625, 4.112, 7.621], [3.655, 7.965, 7.674], [-4.843, 7.965, 7.674], [-7.31, 11.16, 8.888], [1.189, 11.16, 8.888], [-10.514, 8.743, 8.933], [-2.015, 8.743, 8.933], [0.821, 7.304, 8.915], [-7.677, 7.304, 8.915], [1.894, 3.238, 8.996], [-0.939, 11.25, 8.996], [1.614, 5.288, 9.134], [-6.884, 5.288, 9.134], [-4.035, 9.291, 9.107], [-1.202, 1.279, 9.107], [-0.41, 4.862, 9.195], [-3.242, 12.874, 9.195], [-7.555, 13.186, 9.267], [-4.722, 5.174, 9.267], [-5.269, 11.015, 9.269], [-2.437, 3.002, 9.269], [-1.206, 6.878, 9.362], [-9.705, 6.878, 9.362], [-4.995, 8.108, 10.507], [3.503, 8.108, 10.507], [-9.721, 9.876, 10.559], [-1.223, 9.876, 10.559], [-7.57, 10.054, 10.587], [0.928, 10.054, 10.587], [-5.253, 13.876, 10.77], [-2.42, 5.863, 10.77], [-7.082, 8.01, 10.808], [1.416, 8.01, 10.808], [-1.422, 4.009, 10.836], [-4.255, 12.021, 10.836], [-0.412, 2.149, 10.91], [-3.245, 10.161, 10.91], [1.897, 5.97, 11.083], [-6.601, 5.97, 11.083], [4.046, 6.153, 11.085], [-4.452, 6.153, 11.085], [-0.669, 7.912, 11.157], [-9.168, 7.912, 11.157], [-4.45, 9.164, 12.327], [-1.622, 1.151, 12.31], [-0.403, 5.0, 12.406], [-3.239, 13.008, 12.416], [1.901, 2.824, 12.401], [-0.938, 10.829, 12.412], [-5.248, 11.158, 12.497], [-2.423, 3.145, 12.482], [-1.616, 6.729, 12.566], [-4.45, 14.732, 12.567], [-7.279, 10.739, 12.56], [1.21, 10.738, 12.57], [-7.562, 12.794, 12.67], [-4.73, 4.782, 12.666], [-6.48, 8.738, 12.716], [2.017, 8.736, 12.717], [4.846, 7.294, 12.739], [-3.646, 7.299, 12.73], [1.622, 4.874, 12.839], [-6.875, 4.873, 12.844], [-9.291, 8.009, 13.97], [-0.801, 8.028, 13.982], [-1.202, 3.876, 14.051], [-4.018, 11.882, 14.075], [-3.509, 9.793, 14.085], [-0.65, 1.787, 14.029], [2.168, 6.343, 14.259], [-6.321, 6.348, 14.259], [-9.898, 10.022, 14.268], [-1.408, 10.036, 14.302], [4.244, 6.025, 14.303], [-4.243, 6.029, 14.295], [-5.009, 13.676, 14.364], [-2.16, 5.684, 14.354], [-7.81, 10.272, 14.546], [0.683, 10.263, 14.552], [-7.279, 8.161, 14.526], [1.215, 8.17, 14.526], [0.834, 4.015, 14.64], [-1.993, 12.032, 14.636], [-1.628, 7.152, 15.789], [-4.463, 15.131, 15.794], [-7.662, 12.783, 15.948], [-4.794, 4.755, 15.909], [-4.777, 11.294, 15.97], [-1.994, 3.284, 15.886], [4.727, 7.254, 15.936], [-3.745, 7.28, 15.909], [-4.01, 9.302, 16.089], [-1.203, 1.276, 15.986], [1.624, 5.308, 16.122], [-6.843, 5.32, 16.14], [-6.072, 8.92, 16.124], [2.432, 8.893, 16.126], [-10.367, 9.2, 16.151], [-1.911, 9.235, 16.209], [0.43, 7.049, 16.218], [-8.09, 7.029, 16.208], [-6.84, 10.908, 16.274], [1.621, 10.888, 16.32], [0.705, 4.057, 17.429], [-2.152, 12.066, 17.414], [-6.84, 13.876, 17.528], [-4.002, 5.87, 17.477], [-1.905, 5.954, 17.364], [-4.802, 13.93, 17.374], [-8.064, 9.972, 17.656], [0.394, 9.884, 17.58], [-1.348, 4.083, 17.686], [-4.194, 12.081, 17.786], [-7.066, 7.993, 17.66], [1.357, 8.082, 17.67], [2.466, 6.314, 17.915], [-5.908, 6.408, 17.704], [-3.654, 9.961, 18.215], [-0.857, 1.907, 17.93], [1.216, 2.202, 17.857], [-1.544, 10.267, 17.936], [-6.315, 11.9, 18.168], [-3.467, 3.964, 18.142], [-3.888, 17.554, 20.593], [-4.919, 13.23, 20.808], [-11.839, 24.609, 20.357], [-7.568, 17.342, 19.435], [-9.357, 13.976, 19.929], [-12.102, 19.704, 20.466], [-7.88, 23.133, 20.183], [-6.552, 19.657, 20.673], [-6.93, 15.102, 20.418], [-1.594, 18.74, 19.384], [-9.249, 19.227, 19.888], [-11.14, 15.95, 20.341], [-14.471, 22.926, 19.842], [-15.129, 17.273, 20.036], [-4.804, 15.536, 22.019], [-5.642, 10.768, 21.782], [-12.633, 21.828, 21.739], [-8.93, 16.125, 21.855], [-4.13, 19.854, 21.746], [-13.024, 17.45, 21.716], [-8.483, 21.02, 21.783], [-6.496, 17.416, 21.917], [-7.408, 12.835, 21.779], [-2.229, 16.17, 22.085], [-10.473, 18.199, 21.97], [-5.92, 21.906, 21.935], [-14.442, 19.653, 21.844], [-10.25, 22.911, 21.952], [-6.469, 18.246, 24.279], [-7.279, 13.667, 24.279], [-2.422, 17.101, 24.279], [-10.516, 19.39, 24.279], [-11.325, 14.812, 24.279], [-14.563, 20.535, 24.279], [-9.707, 23.969, 24.279], [-4.179, 19.184, 24.279], [-4.988, 14.606, 24.279], [-11.463, 26.052, 24.279], [-8.226, 20.329, 24.279], [-9.035, 15.75, 24.279], [-12.272, 21.473, 24.279], [-13.082, 16.895, 24.279], [-6.874, 15.957, 25.704], [-2.018, 19.39, 25.704], [-2.827, 14.812, 25.704], [-10.921, 17.101, 25.704], [-6.064, 20.535, 25.704], [-14.968, 18.246, 25.704], [-10.111, 21.68, 25.704], [-4.584, 16.895, 25.704], [-5.393, 12.316, 25.704], [-11.868, 23.763, 25.704], [-8.63, 18.04, 25.704], [-9.44, 13.461, 25.704], [-12.677, 19.184, 25.704], [-7.821, 22.618, 25.704], [-4.446, 17.674, 28.061], [-5.255, 13.095, 28.061], [-11.73, 24.541, 28.061], [-8.493, 18.818, 28.061], [-9.302, 14.24, 28.061], [-12.54, 19.963, 28.061], [-7.683, 23.397, 28.061], [-6.202, 19.756, 28.061], [-7.012, 15.178, 28.061], [-2.155, 18.612, 28.061], [-10.249, 20.901, 28.061], [-11.058, 16.323, 28.061], [-14.296, 22.046, 28.061], [-15.105, 17.467, 28.061], [-4.85, 15.384, 29.486], [-5.66, 10.806, 29.486], [-12.135, 22.252, 29.486], [-8.897, 16.529, 29.486], [-4.041, 19.963, 29.486], [-12.944, 17.674, 29.486], [-8.088, 21.107, 29.486], [-6.607, 17.467, 29.486], [-7.416, 12.889, 29.486], [-2.56, 16.323, 29.486], [-10.654, 18.612, 29.486], [-5.798, 22.046, 29.486], [-14.7, 19.756, 29.486], [-9.844, 23.19, 29.486]]}, "notes_on_the_results": {"warnings": ["The first layer's atoms have moved sideways against one another by 0.7 Å in rms, so that layer has turned or rearranged under the rest of the film, and the results are for that structure. In PET-MAD this placing takes 0.72 J/m² to part, against a median of 0.70 for all 16.", "Ga(010) is a costly face of α-Ga (1.32 J/m², against 0.75 for (100) by the same method), so it overstates how strongly gallium can hold."]}, "run_times": ["search of a film's placings with PET-MAD (244 atoms): 341 s on 16 vCPUs (AMD EPYC).", "r²SCAN+rVV10 relaxation of a slab (244 atoms): 799 s on 60 vCPUs (AMD EPYC).", "r²SCAN+rVV10 relaxation of a slab, 5 runs (84 to 160 atoms): 66 to 4,533 s each on 16 vCPUs (AMD EPYC, Intel Xeon).", "r²SCAN+rVV10 levels of a slab (244 atoms): 155 s on 60 vCPUs (AMD EPYC)."]}